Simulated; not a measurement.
{"formula": "NaMnBi", "space_group": "P4/nmm", "property": "electric field gradients and quadrupole couplings", "method": {"name": "r²SCAN+rVV10", "program": "dft", "known_error": "In our tests on 74 crystals, none a known magnet or with a U, 83 quadrupole couplings lay typically 10% from the measured ones, but small ones can be far off, and in four salts with nearly degenerate d orbitals Fe's Mössbauer splittings were mostly 1.6 to 3 times too large."}, "notes": ["The gradients are for atoms at rest. Vzz is the tensor's principal value of largest size. A coupling is the size of eQVzz/h, for the isotope's tabulated quadrupole moment Q (Stone, IAEA, INDC(NDS)-0833, 2021, and for Bi arXiv:2503.19488). The gradients are calculated with harder PAW data than usual, which can change the gradients at elements other than Bi by about a tenth.", "Spin–orbit coupling is left out, which can move the gradients at and beside Bi. In our tests it moved some heavy elements' by next to nothing, and Bi's in Bi₂Se₃ by over half.", "The gradients are those of the magnetic state, whose order, uneven filling of the orbitals or slight distortion can give a site a gradient or an asymmetry that the structure's symmetry forbids. Where it makes a site's atoms differ, the largest is given. An NQR line leaves out the hyperfine field of that order, which would split it.", "The remaining notes are on the crystal's structure and ground state.", "The ground state's two gaps alone don't show whether spin–orbit coupling has inverted the bands.", "Without spin–orbit coupling, the gap in r²SCAN+rVV10 of a compound of Pb, Bi or Po can be far wider than the real one, as it is in PbTe and Bi₂Te₃.", "With spin–orbit coupling a gap in r²SCAN+rVV10 is usually too narrow, unless the bands are inverted, so it needn't be nearer the real one than the gap without.", "r²SCAN+rVV10 can choose the wrong magnetic order, or give one to a crystal that really has none."], "values": {"sites": {"Na": {"Vzz_1e21_V_per_m2": -0.048, "asymmetry": 0.0, "isotope": "23Na", "quadrupole_coupling_size_MHz": 0.12, "highest_NQR_line_MHz": 0.06}, "Mn": {"Vzz_1e21_V_per_m2": 0.68, "asymmetry": 0.0, "isotope": "55Mn", "quadrupole_coupling_size_MHz": 5.43, "highest_NQR_line_MHz": 1.63}, "Bi": {"Vzz_1e21_V_per_m2": -2.36, "asymmetry": 0.0, "Vzz_axis": "along c", "isotope": "209Bi", "quadrupole_coupling_size_MHz": 24.1, "highest_NQR_line_MHz": 4.02}}}, "structure": {"origin_choice": 2, "cell": {"a": 4.504, "c": 7.603}, "sites": [["Na", "2c", 0.25, 0.25, 0.3432], ["Mn", "2a", 0.75, 0.25, 0], ["Bi", "2c", 0.25, 0.25, 0.7712]], "relaxed_in": "r²SCAN+rVV10", "starting_structure": "a calculated one from the Materials Project"}, "ground_state": {"method": "r²SCAN+rVV10", "program": "dft", "energy_above_hull_meV_per_atom": 0, "magnetic_order": "antiferromagnetic"}, "notes_on_the_results": {"notes": ["By Löwdin's projections, Bi's p orbital along the axis of Vzz holds 1.52 electrons, and the two across it 1.48 each on average. These counts move charge from anions to cations, so they compare only between sites with like neighbours, and to about 0.03 electron. In our tests an imbalance of under 0.2 electron followed the gradient poorly."]}, "run_times": {"this_property": ["r²SCAN+rVV10 single point with electric field gradients (6 atoms, 256 k-points, spin-polarised, 800 eV cutoff): 64 s on 4 vCPUs (AMD EPYC).", "r²SCAN+rVV10 single point (6 atoms, 256 k-points, spin-polarised): 32 s on 4 vCPUs (AMD EPYC).", "Together these used 6.4 vCPU-minutes."]}}